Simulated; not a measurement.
{"formula": "Fe3RuRh12", "space_group": "P4/mmm", "property": "electric field gradients and quadrupole couplings", "method": {"name": "r²SCAN", "program": "dft", "known_error": "In our tests on 74 crystals, none a known magnet or with a U, 83 quadrupole couplings lay typically 10% from the measured ones, but small ones can be far off, and in four salts with nearly degenerate d orbitals Fe's Mössbauer splittings were mostly 1.6 to 3 times too large."}, "notes": ["The gradients are those of the magnetic state, whose order, uneven filling of the orbitals or slight distortion can give a site a gradient or an asymmetry that the structure's symmetry forbids.", "The remaining notes are on the crystal's structure and ground state.", "r²SCAN puts the magnetic metals Cr, Fe and Co too low in energy beside many of their compounds, so one that has been made can seem unstable, most of all where that element is among its competing phases.", "r²SCAN can give a metal moments that are too large, or that the real one lacks, and can choose the wrong order."], "caution": "Some of these results are doubtful; see the notes after them.", "structure": {"cell": {"a": 3.781, "c": 15.142}, "sites": [["Fe", "1a", 0, 0, 0], ["Fe", "2g", 0, 0, 0.2467], ["Ru", "1b", 0, 0, 0.5], ["Rh", "1c", 0.5, 0.5, 0], ["Rh", "1d", 0.5, 0.5, 0.5], ["Rh", "2h", 0.5, 0.5, 0.2501], ["Rh", "4i", 0, 0.5, 0.1249], ["Rh", "4i", 0, 0.5, 0.3754]], "relaxed_in": "r²SCAN", "starting_structure": "a calculated one from the Alexandria database"}, "values": {"sites": null}, "ground_state": {"method": "r²SCAN", "program": "dft", "energy_above_hull_meV_per_atom": 19, "magnetic_order": "ferrimagnetic", "kind_of_order_is_decided_in_this_method": false}, "notes_on_the_results": {"notes": ["The gradients are for atoms at rest. Vzz is the tensor's principal value of largest size, in 10²¹ V/m², and η its asymmetry. C_Q is the size of eQVzz/h, for ¹⁰¹Ru, which has spin 5/2 and Q = +460 mb (Stone, IAEA, INDC(NDS)-0833, 2021). A site's number counts its element's sites in the structure's order. None is given as a value, since a gradient at Ru didn't settle.", "The gradient at Ru didn't settle, since its Vzz of about −0.32 changes by 0.11 on a coarser mesh of k-points.", "Vzz at other sites: Fe1 −0.10, Fe2 −0.02 to +0.05, Rh1 −0.37, Rh2 −1.21, Rh3 −0.56 to +0.04, Rh4 +0.18 to +1.15, Rh5 −0.94 to −0.87.", "At another element's site that isn't called unsure, a coarser mesh of k-points may change the gradient by up to a quarter, or by 0.04 × 10²¹ V/m² where it is small.", "The remaining notes are on the crystal's structure and ground state.", "The magnetic order is undecided, since most of the net moment is that of Fe spins, alone or in chains or layers, on which the other spins' couplings largely cancel, and no order was obtained that differs only in that these alternate."]}, "run_times": {"this_property": ["r²SCAN single point with electric field gradients, 2 runs (16 atoms, spin-polarised): 2.2 min (392 k-points) and 2.4 min (864 k-points) on 16 vCPUs (Intel Xeon)."]}}